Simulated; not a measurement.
{"material": "amorphous B₅₇Si₄₃ oxide", "family": "silicate glasses and oxynitrides", "design": {"base": "B", "second": "Si", "second_percent": 43, "third": null, "third_percent": 0, "fourth": null, "fourth_percent": 0, "nitrogen": 0}, "nominal_atomic_percent": {"B": 20.99, "O": 63.17, "Si": 15.84}, "method": "One cell of this glass, which learned potentials quenched from the melt and DFT then relaxed. One cell's values scatter about the glass's. Springs kept the hot anions from pairing. So fast a quench leaves more disorder than a real glass has, and the composition may really crystallise or unmix. VASP then calculated the cells in r²SCAN+rVV10 at one k-point, without spin. A learned potential proposes how the ions follow a strain or a field, and directions in which it slides are pinned. That can leave one cell's modulus a fifth too high. The moduli are Voigt's averages, an upper bound. Neighbours are counted within 1.32 times the cation's usual distance to its three nearest anions, and their means are over the cations. The mean bond length averages each kind of bond's median. The formation energy is from the elements' crystals and molecules, with no correction. The electrons' responses are plain r²SCAN's. The spectrum is of independent electrons on a finer mesh, with the empty bands raised by HSE06's shift. Tauc's line is fitted where α is 30,000 to 200,000 per cm, and no gap is given where it ends well below the cells' lowest transitions. The index is at 633 nm, from ε∞ in a finite field, with that spectrum's dispersion.", "check_against_measurements": {"summary": "Against measurements on dense films and bulk glasses of oxides and oxynitrides, this method's mean error, and its root-mean-square error in a change, were: density 1% low and 5% (45 cases); Young's modulus 18% low and 21% (29 cases); index 1% high and 3% (34 cases); dielectric constant κ 3% low and 37% (76 cases); Tauc gap 13% low and 23% (31 cases, and 1 with no value). Over amorphous materials of all sorts, they were 1% high and 2% for 50 bond lengths, and 1% high and 13% for 53 coordination numbers. No formation energy or thermal conductivity was compared.", "properties": {"density": {"bar": "met", "least_change_taken_as_resolved": "12%"}, "Young's modulus": {"bar": "missed, with an error in a change of 21% (23% among films), against a bar of 11% and 64% for predicting no change", "least_change_taken_as_resolved": "26%"}, "refractive index": {"bar": "missed, with an error in a change of 4.1% among films, against a bar of 3.5% and 19% for predicting no change", "least_change_taken_as_resolved": "7%"}, "dielectric constant κ": {"bar": "missed, with an error in a change of 37% (45% among films), against a bar of 15% and 90% for predicting no change", "least_change_taken_as_resolved": "57%"}, "Tauc gap": {"bar": "missed, with an error in a change of 23%, against a bar of 9% and 39% for predicting no change", "least_change_taken_as_resolved": "26%"}, "mean bond length": {"bar": "missed, with an error in a change of 2.7% among films, against a bar of 2% and 22% for predicting no change", "least_change_taken_as_resolved": "4%"}, "mean coordination number": {"bar": "missed, with an error in a change of 13% (15% among films), against a bar of 10% and 69% for predicting no change", "least_change_taken_as_resolved": "17%"}}}, "atoms_in_the_cell": {"B": 22, "O": 65, "Si": 16}, "density_g_per_cm3": 2.081, "youngs_modulus_gpa": 46.173, "mean_coordination": 3.421, "mean_bond_length_angstrom": 1.491, "formation_energy_ev_per_atom": -2.718, "static_dielectric_constant": 3.66, "refractive_index": 1.474, "tauc_gap_ev": 8.329, "bulk_modulus_gpa": 24.242, "shear_modulus_gpa": 19.523, "electronic_dielectric_constant": 2.149, "hse06_gap_between_levels_at_gamma_ev": 7.58, "failures": [], "structure_from_the_learned_potential": {"cubic_cell_side_angstrom": 11.094, "positions_angstrom": {"B": [[10.042, 5.099, 4.535], [6.022, 5.88, 8.698], [1.893, 6.681, 6.038], [1.762, 1.488, 2.028], [4.604, 0.202, 9.191], [8.783, 2.961, 4.137], [9.561, 6.238, 0.71], [5.742, 7.86, 7.354], [1.46, 9.348, 0.006], [10.727, 1.48, 0.805], [3.184, 6.787, 9.196], [8.369, 10.258, 3.64], [3.478, 8.706, 6.599], [3.207, 5.371, 0.123], [5.942, 4.241, 6.003], [7.739, 7.937, 3.656], [7.921, 6.947, 7.805], [3.302, 9.287, 9.534], [5.118, 0.953, 5.089], [7.395, 5.622, 1.29], [6.972, 9.558, 10.047], [7.814, 7.282, 10.736]], "O": [[10.677, 6.626, 1.37], [0.825, 10.804, 8.485], [4.277, 1.889, 5.65], [10.849, 5.99, 3.882], [3.056, 9.298, 3.165], [9.369, 1.579, 0.869], [7.952, 1.289, 7.605], [6.721, 1.384, 1.095], [0.359, 10.337, 5.969], [0.715, 6.804, 6.74], [9.951, 8.176, 5.526], [4.98, 0.861, 10.316], [4.494, 5.732, 3.81], [6.491, 9.991, 0.145], [9.464, 11.073, 9.405], [6.541, 4.532, 4.811], [9.393, 10.574, 4.474], [4.864, 8.664, 6.711], [9.141, 6.988, 10.743], [4.567, 10.937, 1.638], [2.501, 9.935, 10.413], [4.859, 4.956, 6.45], [3.52, 6.445, 10.475], [7.092, 7.783, 7.066], [6.916, 6.614, 0.445], [7.508, 9.233, 3.948], [2.859, 7.639, 6.027], [9.02, 10.062, 7.052], [1.81, 8.476, 0.965], [8.127, 2.403, 3.084], [9.653, 5.463, 5.794], [0.421, 8.419, 3.144], [4.095, 4.632, 0.9], [7.436, 8.292, 9.906], [2.567, 2.309, 1.277], [0.185, 9.715, 10.806], [9.28, 7.033, 7.76], [2.322, 0.605, 2.881], [8.721, 5.27, 1.226], [7.057, 10.367, 8.936], [4.629, 0.039, 4.211], [6.777, 7.036, 3.982], [1.934, 4.839, 0.348], [4.444, 9.913, 9.168], [2.978, 5.808, 8.234], [0.393, 1.567, 1.94], [2.413, 6.794, 2.822], [3.323, 3.263, 7.759], [2.806, 9.87, 6.852], [2.133, 5.601, 5.214], [6.454, 3.236, 6.768], [6.599, 5.086, 2.247], [2.019, 1.214, 6.778], [9.653, 3.98, 3.89], [0.252, 1.214, 10.694], [8.618, 2.495, 5.404], [5.3, 4.756, 8.979], [7.375, 5.901, 8.541], [4.358, 0.882, 8.048], [8.2, 10.925, 2.481], [2.917, 8.101, 8.935], [6.451, 0.952, 5.395], [2.474, 4.209, 3.032], [8.897, 7.581, 2.987], [5.305, 7.025, 8.376]], "Si": [[10.472, 7.193, 2.88], [4.082, 4.665, 7.873], [8.134, 1.333, 1.891], [5.687, 0.259, 0.554], [2.722, 3.891, 1.466], [11.016, 10.989, 9.802], [3.49, 1.816, 7.066], [9.952, 9.782, 5.768], [8.38, 10.96, 8.22], [6.08, 5.614, 3.677], [3.667, 10.789, 2.966], [2.896, 5.594, 3.778], [10.215, 6.857, 6.453], [1.488, 10.799, 7.01], [7.368, 1.984, 6.283], [1.943, 8.296, 2.552]]}}, "structure_relaxed_by_dft": {"cubic_cell_side_angstrom": 11.129, "positions_angstrom": {"B": [[10.064, 5.119, 4.547], [6.034, 5.908, 8.729], [1.899, 6.707, 6.064], [1.77, 1.504, 2.028], [4.611, 0.211, 9.229], [8.805, 2.969, 4.147], [9.587, 6.274, 0.722], [5.755, 7.889, 7.377], [1.46, 9.358, 0.011], [10.755, 1.456, 0.802], [3.184, 6.815, 9.196], [8.398, 10.278, 3.649], [3.482, 8.745, 6.617], [3.207, 5.408, 0.114], [5.967, 4.238, 6.014], [7.788, 7.946, 3.675], [7.944, 6.975, 7.834], [3.314, 9.312, 9.557], [5.131, 0.95, 5.116], [7.409, 5.633, 1.286], [6.99, 9.59, 10.07], [7.822, 7.311, 10.77]], "O": [[10.712, 6.648, 1.381], [0.843, 10.822, 8.52], [4.288, 1.884, 5.685], [10.889, 6.001, 3.894], [3.051, 9.352, 3.169], [9.397, 1.56, 0.878], [7.985, 1.28, 7.62], [6.742, 1.385, 1.115], [0.354, 10.377, 6.005], [0.71, 6.805, 6.759], [10.0, 8.204, 5.552], [4.998, 0.861, 10.359], [4.532, 5.771, 3.828], [6.52, 10.039, 0.136], [9.499, 11.08, 9.416], [6.557, 4.52, 4.812], [9.424, 10.585, 4.489], [4.868, 8.687, 6.735], [9.159, 7.049, 10.807], [4.593, 10.973, 1.65], [2.509, 9.933, 10.453], [4.884, 4.959, 6.459], [3.512, 6.466, 10.476], [7.108, 7.805, 7.09], [6.928, 6.619, 0.431], [7.537, 9.246, 3.943], [2.842, 7.688, 6.047], [9.042, 10.087, 7.065], [1.802, 8.501, 0.986], [8.154, 2.409, 3.088], [9.662, 5.505, 5.798], [0.436, 8.431, 3.172], [4.106, 4.643, 0.869], [7.431, 8.315, 9.935], [2.545, 2.356, 1.277], [0.185, 9.73, 10.834], [9.305, 7.057, 7.783], [2.366, 0.643, 2.885], [8.745, 5.298, 1.23], [7.08, 10.393, 8.952], [4.637, 0.041, 4.234], [6.857, 7.018, 4.015], [1.925, 4.902, 0.39], [4.45, 9.956, 9.197], [2.993, 5.837, 8.227], [0.399, 1.533, 1.932], [2.443, 6.831, 2.851], [3.329, 3.283, 7.765], [2.816, 9.915, 6.874], [2.167, 5.63, 5.24], [6.484, 3.237, 6.785], [6.614, 5.104, 2.249], [2.017, 1.221, 6.812], [9.666, 4.001, 3.904], [0.242, 1.189, 10.722], [8.64, 2.49, 5.413], [5.305, 4.78, 8.99], [7.392, 5.937, 8.585], [4.353, 0.904, 8.094], [8.236, 10.96, 2.497], [2.933, 8.133, 8.937], [6.467, 0.954, 5.423], [2.525, 4.243, 3.051], [8.953, 7.608, 3.008], [5.316, 7.056, 8.404]], "Si": [[10.521, 7.208, 2.895], [4.092, 4.684, 7.876], [8.161, 1.332, 1.902], [5.71, 0.263, 0.562], [2.732, 3.931, 1.477], [11.048, 11.003, 9.825], [3.492, 1.824, 7.096], [9.988, 9.81, 5.792], [8.405, 10.985, 8.237], [6.117, 5.622, 3.691], [3.689, 10.832, 2.979], [2.932, 5.631, 3.804], [10.246, 6.881, 6.479], [1.494, 10.835, 7.04], [7.398, 1.982, 6.303], [1.955, 8.326, 2.571]]}}, "run_times": ["melt and quench on the learned potential PET-MAD-S 1.6, 6 runs (98 to 103 atoms): 3,019 to 7,441 s each on 4 vCPUs (AMD EPYC, Intel Xeon).", "r²SCAN+rVV10 relaxation in VASP, 6 runs (98 to 103 atoms): 273 to 1,278 s each on 16 vCPUs (AMD EPYC, Intel Xeon).", "r²SCAN response to a field in VASP, 4 runs (98 to 103 atoms): 840 to 1,864 s each on 16 vCPUs (AMD EPYC, Intel Xeon).", "r²SCAN response to a field in VASP (again, by damped steps, as the Born charges had missed their sum rule), 3 runs (98 to 103 atoms): 947 to 5,569 s each on 16 vCPUs (AMD EPYC, Intel Xeon).", "r²SCAN+rVV10 force constants in VASP, 4 runs (98 to 103 atoms): 379 to 1,531 s each on 16 vCPUs (AMD EPYC, Intel Xeon).", "r²SCAN+rVV10 elastic constants in VASP, 5 runs (98 to 103 atoms): 653 to 1,144 s each on 16 vCPUs (AMD EPYC, Intel Xeon).", "HSE06 levels in VASP, 4 runs (98 to 103 atoms): 123 to 183 s each on 16 vCPUs (AMD EPYC, Intel Xeon).", "r²SCAN optical spectrum in VASP, 4 runs (98 to 103 atoms): 406 to 687 s each on 16 vCPUs (AMD EPYC, Intel Xeon).", "r²SCAN+rVV10 elastic constants in VASP, with no result: 705 s on 16 vCPUs (AMD EPYC)."]}